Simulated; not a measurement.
{"formula": "Hf6BBi2", "space_group": "P-62m", "property": "optical response and colour of a metal", "method": {"name": "r²SCAN", "program": "dft", "known_error": "In our tests on 21 metals, its reflectance near 633 nm missed the measured one by 4 percentage points in the median, but by 19 to 28 in copper, TiN and AuAl₂, and in an earlier test by 38 in VN."}, "notes": ["The spectrum is that of independent particles, without local fields or spin–orbit coupling. The free electrons' damping isn't calculated, but taken as 0.1 eV. The transitions between bands are smeared by 0.1 eV, and their lifetimes, which would smooth peaks and dips, are left out.", "A reflectance is a flat surface's at normal incidence, and the colour is that of its mirror reflection in daylight. They and ε are means over polarisations. The film is free-standing and has that mean ε, and the sunlight is AM1.5G. The sphere is far smaller than the wavelength, and a value for a range is a mean over photon energy. The dip is the lowest clear local minimum from 390 to 750 nm, and its place is only rough.", "The lowest plasmon is taken as the first energy at which ε₁ rises through zero with an ε₂ under 2, or under 5 if that zero is sharp. The strongest peak of energy loss can lie far higher. Over 8 eV ε₁ often grazes zero, so the plasmon can be many eV wide, and another zero could have counted. Its energy hasn't been tested against measurement."], "structure": {"cell": {"a": 7.551, "c": 3.746}, "sites": [["Hf", "3f", 0.3791, 0, 0], ["Hf", "3g", 0.7743, 0, 0.5], ["B", "1a", 0, 0, 0], ["Bi", "2d", "1/3", "2/3", 0.5]], "relaxed_in": "r²SCAN", "starting_structure": "a guess, made by putting other elements into a structure that a learned potential had relaxed, and scaling its cell"}, "values": {"unscreened_plasma_energy_of_free_electrons_eV": 2.09, "least_unscreened_plasma_energy_over_polarisations_eV": 1.08, "polarisation_of_plasmon_and_onset": "along c", "lowest_plasmon_eV": 17.66, "interband_onset_eV": null, "reflectance_percent": {"450 nm": 47, "550 nm": 54, "633 nm": 53, "650 nm": 53}, "permittivity_at_633_nm": {"ε1": 4.7, "ε2": 23}, "dip_in_reflectance": {"wavelength_nm": 420, "reflectance_percent": 39}, "interband_ε2": {"0.5 eV": 30, "0.75 eV": 34, "1 eV": 34, "1.25 eV": 29, "1.5 eV": 25, "2 eV": 22, "3 eV": 11, "5 eV": 9.1}, "colour_CIELAB": {"L*": 77, "a*": -2, "b*": 7, "C*": 7}, "sunlight_absorbed_by_an_opaque_piece_percent": 47, "daylight_through_a_10_nm_film_percent": 22, "width_of_hyperbolic_range_eV": 0.03, "absorption_of_a_small_sphere_in_water_um2_per_um3": {"400 to 700 nm": 14, "700 to 1350 nm": 4.0}, "mean_interband_ε2_from_800_to_2500_nm": 31}, "ground_state": {"method": "r²SCAN", "program": "dft", "energy_above_hull_meV_per_atom": 0, "magnetic_order": "none"}, "notes_on_the_results": {"notes": ["The free electrons' plasma energy is 2.09 eV (1.1 across c and 3.3 along c). The plasmon is given for light polarised along c, where the crystal conducts best. That polarisation's ε₁ first rises through zero at 0.78 eV, but with an ε₂ of 22 that is too damped to count as a plasmon. The lowest zero that is sharp, or has little loss, is the plasmon at 17.66 eV.", "Up to 8 eV, the mean ε₂ of the transitions between bands has local peaks of 36 at 0.9 eV and 17 at 4.0 eV. For light polarised along c, the ε₂ of the transitions between bands is already over 1 at 0.3 eV, the lowest energy that is looked at, so no onset is given. A clear window, in which it stays under 1 just above the plasmon, is looked for only where the plasmon lies under 5 eV.", "At 633 nm, depending on the polarisation, it reflects 54% across c and 49% along c, a contrast of 5 points.", "Between 0.5 and 5 eV, a small sphere of it in water absorbs with its most prominent peak at 2.88 eV, where its cross-section for each volume is 22 μm² per μm³ and ε is 1.0 + 11i for the polarisation that absorbs most. By 5 eV that cross-section has risen further, to 53. The sphere's plasmon needs ε₁ near −3.5 and a small ε₂.", "From 5.08 eV to 5.63 eV, ε₁ is negative for one polarisation and positive for another, and that is the widest of several such stretches. But to count as hyperbolic it has to be larger in size than ε₂ in both, and no such range is 0.05 eV wide. Within that stretch it comes nearest at 5.25 eV, where ε is −0.81 + 9.9i across c and 0.69 + 8.3i along c."]}, "run_times": {"this_property": ["r²SCAN single point with independent-particle optics (9 atoms, 432 k-points, 180 bands, k·p interpolation between the k-points): 2.2 min on 4 vCPUs (AMD EPYC)."]}}